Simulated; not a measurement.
{"formula": "LiAuSe", "space_group": "Fddd", "property": "relaxed structure and formation energy", "method": {"name": "r²SCAN", "program": "our DFT code", "known_error": "On compounds other than oxides and halides in our tests, it missed measured formation enthalpies by 0.06 eV per atom and volumes by 1.6% on average. Its competing phases and elements may have used any of our builds. Put on one zero, their energies agreed within 0.13 meV per atom in nine of ten, but about one magnetic run in fifty ended in another state."}, "notes": ["A learned potential took the relaxation's first steps, and DFT finished it. No distortion of lower symmetry was looked for, except any that an order of spins or orbitals brings, so the crystal may be unstable against one.", "The values with spin–orbit coupling rest on a further run, with no atom moved. All the others leave it out. In our tests on six compounds, our DFT code and VASP differed by 0.01 eV per atom on average in the coupling's effect on the formation energy.", "The hull is built from a list of measured and predicted phases of these elements, in the same method. Most of those were relaxed by a learned potential and then loosely by DFT, which in a few left the potential's cell as it was.", "In our tests the cohesive energies of 22 transition metals missed by 0.4 eV per atom on average, and a compound carries its elements' errors in proportion.", "The formation energy is relative to bcc Li, fcc Au and trigonal Se.", "The gap in r²SCAN is typically 20 to 30% too narrow, by our tests.", "With spin–orbit coupling a gap in r²SCAN is usually too narrow, so it needn't be nearer the real one than the gap without."], "structure": {"origin_choice": 2, "cell": {"a": 9.355, "b": 9.471, "c": 11.672}, "sites": [["Li", "16g", 0.125, 0.125, 0.4684], ["Au", "16c", 0, 0, 0], ["Se", "16e", 0.4152, 0.125, 0.125]], "relaxed_in": "r²SCAN", "before_relaxation": {"source": "a calculated one, made by putting other elements into a structure from the Materials Project or the Crystallography Open Database and relaxing it with the learned potential PET-OMat", "space_group": "Fddd", "origin_choice": 2, "cell": {"a": 9.329, "b": 9.471, "c": 11.923}, "sites": [["Li", "16g", 0.125, 0.125, 0.4666], ["Au", "16c", 0, 0, 0], ["Se", "16e", 0.4162, 0.125, 0.125]]}}, "values": {"formation_energy_eV_per_atom": -0.745, "energy_above_hull_meV_per_atom": 14, "cohesive_energy_eV_per_atom": 3.25, "band_gap_eV": 1.89, "gap_is_direct": false, "least_direct_gap_eV": 2.17, "density_g_per_cm3": 7.27, "volume_Å3_per_atom": 21.54, "magnetic_order": "none", "formation_energy_with_spin_orbit_eV_per_atom": -0.729, "band_gap_with_spin_orbit_eV": 1.77, "least_direct_gap_with_spin_orbit_eV": 1.89, "dimensions_of_bonding": 3, "is_polar": false, "nearest_neighbours_Å": {"Au–Se": 2.43, "Li–Se": 2.63}, "neighbours": {"Li": "4 Se (2 at 2.63 and 2 at 2.68 Å) and 2 Au at 3.04 Å [LiSe₄, with angles of 94, 100, 113 and 131°]", "Au": "2 Se at 2.43 Å (180° apart) and 2 Li at 3.04 Å", "Se": "2 Au at 2.43 Å and 4 Li (2 at 2.63 and 2 at 2.68 Å)"}, "shortest_distances_of_other_pairs_Å": {"Au–Au": 3.33, "Li–Li": 3.41}, "lowest_mixture_of_other_formulas": [{"formula": "Li2Se", "space_group": "Fm-3m", "share_of_atoms": 0.5, "formation_energy_eV_per_atom": -1.429, "structure_is_from": "the Materials Project"}, {"formula": "AuSe", "space_group": "C2/m", "share_of_atoms": 0.333, "formation_energy_eV_per_atom": -0.132, "structure_is_from": "the Materials Project"}, {"formula": "Au", "share_of_atoms": 0.167}], "energy_above_that_mixture_meV_per_atom": 14}, "notes_on_the_results": {"notes": ["Through its 4 Se, Li shares edges with 3 Li, and corners with 6 Li (Li–Se–Li 113 to 164°). That count leaves out Au.", "Learned potentials relaxed some other structures of this formula and put them higher, and DFT didn't calculate them. The nearest is in space group Cmcm, and is estimated to lie about 65 meV per atom higher.", "The relaxed crystal is itself among the listed phases, one built by analogy with a form of LiAuS.", "No moments survive from a start with parallel spins.", "The band gap is indirect, from the zone-boundary point k = (1, 0, 0) to Γ. The least direct gap lies at Γ. Here k is in the reciprocal axes of the conventional cell."]}, "run_times": {"relaxation_and_ground_state": ["Our DFT code, r²SCAN single point, 3 runs (12 atoms): from 11 s (3×3×3 k-mesh) to 18 s (144 k-points) on 4 vCPUs, summing to 41 s.", "Our DFT code, r²SCAN relaxation (12 atoms, 32 k-points, 5 steps): 15 s on 4 vCPUs (Intel Xeon 6975P-C).", "Our DFT code, r²SCAN single point with band energies (12 atoms, 32 k-points, bands at 63 k-points): 3 s on one H100 GPU.", "Our DFT code, r²SCAN single point with band energies, 2 runs (12 atoms, 32 k-points): 5 s (bands at 10 k-points) and 17 s (bands at 16 k-points) on 4 vCPUs.", "Our DFT code, r²SCAN+SOC single point with band energies (12 atoms, 3×3×3 k-mesh, bands at 12 k-points): 8 s on 16 vCPUs (Intel Xeon 6975P-C).", "Our DFT code, r²SCAN+SOC single point with band energies (12 atoms, 3×3×3 k-mesh, with a search for the band edges over many further k-points): 22 s on 4 vCPUs (Intel Xeon 6975P-C).", "Together these used 8.8 vCPU-minutes and 3 s of an H100."]}}